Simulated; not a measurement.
{"formula": "Sc3GaN", "space_group": "Pm-3m", "property": "relaxed structure and formation energy", "method": {"name": "r²SCAN", "program": "dft", "known_error": "On compounds other than oxides and halides in our tests, it missed measured formation enthalpies by 0.06 eV per atom and volumes by 1.6% on average. Its competing phases and elements may have used one too. Put on one zero, their energies agreed within 0.13 meV per atom in nine of ten, but about one magnetic run in fifty ended in another state."}, "notes": ["A learned potential took the relaxation's first steps, and DFT finished it. No distortion of lower symmetry was looked for, except any that an order of spins or orbitals brings, so the crystal may be unstable against one.", "The hull is built from a list of measured and predicted phases of these elements, in the same method. Most of those were relaxed by a learned potential and then loosely by DFT, which in a few left the potential's cell as it was.", "In our tests the cohesive energies of 22 transition metals missed by 0.4 eV per atom on average, and a compound carries its elements' errors in proportion.", "The states at the Fermi level are averaged over about 0.1 eV.", "The formation energy is relative to hcp Sc (ferromagnetic in r²SCAN, unlike the real metal; the moments lower it by about 40 meV per atom), α-Ga and N₂ molecules.", "Our list of phases has no other structure of this formula, so none was compared."], "values": {"formation_energy_eV_per_atom": -1.288, "energy_above_hull_meV_per_atom": 0, "cohesive_energy_eV_per_atom": 5.23, "band_gap_eV": 0.0, "states_at_fermi_level_per_eV_per_atom": 0.44, "unenhanced_sommerfeld_coefficient_mJ_per_K2_per_mol_of_atoms": 1.03, "density_g_per_cm3": 4.35, "volume_Å3_per_atom": 16.68, "magnetic_order": "none", "dimensions_of_bonding": 3, "is_polar": false, "nearest_neighbours_Å": {"Sc–N": 2.18, "Sc–Ga": 3.09}, "neighbours": {"Sc": "2 N at 2.18 Å (180° apart), 8 Sc at 3.09 Å and 4 Ga at 3.09 Å", "Ga": "12 Sc at 3.09 Å [cuboctahedron]", "N": "6 Sc at 2.18 Å [NSc₆ octahedron]"}, "lowest_mixture_of_other_formulas": [{"formula": "Sc6N5", "space_group": "C2/m", "share_of_atoms": 0.44, "formation_energy_eV_per_atom": -2.002, "structure_is_from": "Alexandria"}, {"formula": "Sc2Ga", "space_group": "P6_3/mmc", "share_of_atoms": 0.36, "formation_energy_eV_per_atom": -0.543, "structure_is_by_analogy": true}, {"formula": "Sc3Ga2", "space_group": "I4/mcm", "share_of_atoms": 0.2, "formation_energy_eV_per_atom": -0.643, "structure_is_from": "the Materials Project"}], "energy_above_that_mixture_meV_per_atom": -83}, "structure": {"cell": {"a": 4.369}, "sites": [["Sc", "3c", 0, 0.5, 0.5], ["Ga", "1a", 0, 0, 0], ["N", "1b", 0.5, 0.5, 0.5]], "relaxed_in": "r²SCAN", "before_relaxation": {"source": "a calculated one, made by putting other elements into a structure from the Materials Project or the Crystallography Open Database and relaxing it with the learned potential PET-OMat", "space_group": "Pm-3m", "cell": {"a": 4.39}, "sites": [["Sc", "3c", 0, 0.5, 0.5], ["Ga", "1a", 0, 0, 0], ["N", "1b", 0.5, 0.5, 0.5]]}}, "notes_on_the_results": {"notes": ["The relaxed crystal is itself among the listed phases, one built by analogy with a form of Sc₃InN.", "No lower state came from starting with parallel spins. The first, coarse run had moments, which died in the relaxation."]}, "run_times": {"relaxation_and_ground_state": ["r²SCAN single point, 5 runs (5 atoms): from 3 s (500 k-points, light settings) to 12 s (500 k-points, spin-polarised, light settings) on 4 vCPUs, summing to 31 s.", "r²SCAN relaxation, 2 runs (5 atoms, 500 k-points, spin-polarised, 4 steps): 6 to 11 s each on 4 vCPUs.", "r²SCAN single point with band energies (5 atoms, 9×9×9 k-mesh, bands at 118 k-points): 5 s on 4 vCPUs (AMD EPYC 9R45).", "Together these used 3.5 vCPU-minutes."]}}